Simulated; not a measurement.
{"formula": "Ca2NiZn3Ga4", "space_group": "P-4m2", "property": "plasma frequency and Fermi velocity", "method": {"name": "r²SCAN", "program": "The DFT code and BoltzTraP2 26.3.1", "known_error": "In our tests on 28 metals, its plasma frequencies missed the measured ones by 13% in the median and were mostly too high, most of all in the magnets Fe and FeSn, at 1.7 and 2.6 times the measured."}, "notes": ["BoltzTraP2 interpolated the bands from 720 irreducible k-points. The sums over the Fermi surface are at 300 K, without spin–orbit coupling. The plasma frequency is Drude's, unscreened. All electrons are taken to have one mean free path λ, which isn't calculated. Correlations that make electrons heavier are left out."], "values": {"plasma_frequency_eV": 5.78, "rms_fermi_velocity_1e5_m_per_s": 7.45, "resistivity_times_mean_free_path_1e-16_ohm_m2": 11.3, "lowest_plasma_frequency_eV": 4.5, "highest_plasma_frequency_eV": 6.33, "resistivity_times_mean_free_path_along_best_axis_1e-16_ohm_m2": 9.38, "resistivity_times_mean_free_path_along_worst_axis_1e-16_ohm_m2": 19.3}, "structure": {"cell": {"a": 4.165, "c": 10.501}, "sites": [["Ca", "2g", 0, 0.5, 0.2412], ["Ni", "1a", 0, 0, 0], ["Zn", "1b", 0.5, 0.5, 0], ["Zn", "2g", 0, 0.5, 0.642], ["Ga", "1c", 0.5, 0.5, 0.5], ["Ga", "1d", 0, 0, 0.5], ["Ga", "2g", 0, 0.5, 0.8782]], "relaxed_in": "r²SCAN", "starting_structure": "a calculated one from the Alexandria database"}, "ground_state": {"method": "r²SCAN", "program": "dft", "energy_above_hull_meV_per_atom": 69, "magnetic_order": "none"}, "notes_on_the_results": {"notes": ["The plasma frequency is 6.33 eV in the ab plane and 4.50 along c, with a root mean square of 5.78. On their own k-mesh, these sums have 0.42 states per eV and atom at the Fermi level.", "The resistivity times λ is 9.38 × 10⁻¹⁶ Ω m² in the ab plane and 19.3 along c, with a harmonic mean of 11.3."]}, "run_times": {"this_property": ["r²SCAN single point with band energies (10 atoms, 256 k-points, bands at 50 k-points): 22 s on 4 vCPUs (AMD EPYC).", "r²SCAN single point with band energies, 6 runs (10 atoms, 256 k-points): from 14 s (bands at 126 k-points) to 29 s (bands at 720 k-points) on 16 vCPUs (AMD EPYC), summing to 2.2 min.", "BoltzTraP2, band interpolation and Boltzmann transport, 4 runs (10 atoms, 6 bands): from 7 s (50 irreducible k-points) to 12 s (720 irreducible k-points) on 4 vCPUs (AMD EPYC), summing to 35 s.", "Together these used 39 vCPU-minutes."]}}